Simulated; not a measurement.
{"formula": "BiAlO3", "space_group": "I4/mcm", "property": "effective masses", "method": {"name": "r²SCAN without spin–orbit coupling or phonons, as the bare bands' conductivity masses, averaged over each edge's carriers at 300 K", "program": "The DFT code and BoltzTraP2 26.3.1", "known_error": "Without spin–orbit coupling, masses in compounds of Tl, Pb, Bi, Po or At can be far off, and in our tests on two lead chalcogenides were about four times the measured ones or more."}, "notes": ["A carrier's mass is the harmonic mean over directions.", "The distance to the next band is the least at one k-point, among the states within 0.1 eV of the edge.", "Spin–orbit coupling on its heavy atoms can change the masses markedly.", "Coordinates of k are in the reciprocal axes of the conventional cell.", "The remaining notes are on the crystal's structure and ground state.", "With spin–orbit coupling a gap in r²SCAN is usually too narrow, so it needn't be nearer the real one than the gap without."], "caution": "The crystal's structure or ground state is in some doubt; see the notes after the results.", "values": {"electron_mass_mₑ": 0.25, "electron_masses_by_direction_mₑ": {"in the ab plane": 0.21, "along c": 0.4}, "electron_density_of_states_mass_mₑ": 0.41, "effective_density_of_conduction_states_at_300_K_per_cm3": 6.7e+18, "conduction_bottom_at": "zone-boundary point k = (0.5, 0.5, 0)", "distance_to_the_next_conduction_band_eV": 2.18, "hole_mass_mₑ": 1.5, "hole_masses_by_direction_mₑ": {"in the ab plane": 1.6, "along c": 1.3}, "hole_density_of_states_mass_mₑ": 3.0, "effective_density_of_valence_states_at_300_K_per_cm3": 1.3e+20, "valence_top_at": "near k = (0, 0, 0.68)", "distance_to_the_next_valence_band_eV": 0.25}, "structure": {"cell": {"a": 5.301, "c": 7.617}, "sites": [["Bi", "4b", 0, 0.5, 0.25], ["Al", "4c", 0, 0, 0], ["O", "4a", 0, 0, 0.25], ["O", "8h", 0.2045, 0.7045, 0]], "relaxed_in": "r²SCAN", "starting_structure": "a calculated one from the Open Quantum Materials Database"}, "ground_state": {"method": "r²SCAN", "program": "dft", "energy_above_hull_meV_per_atom": 93, "magnetic_order": "none"}, "notes_on_the_results": {"notes": ["The remaining notes are on the crystal's structure and ground state.", "Another structure of this formula, one built by analogy with a form of BiGaO₃, in space group Pcca, lies 46 meV per atom below the crystal.", "Another structure of this formula, a measured one (COD 4002369) in space group R3c, lies 39 meV per atom below the crystal.", "Without spin–orbit coupling, a wide gap in r²SCAN of an oxide of Bi is typically within about 10% of the measured edge of absorption."]}, "run_times": {"this_property": ["r²SCAN single point with band energies, 3 runs (10 atoms, 72 k-points): from 4 s (bands at 1 k-point) to 8 s (bands at 152 k-points) on 4 vCPUs (AMD EPYC), summing to 19 s.", "r²SCAN single point with band energies, 4 runs (10 atoms, 72 k-points): from 6 s (bands at 249 k-points) to 8 s (bands at 320 k-points) on 16 vCPUs (AMD EPYC), summing to 29 s.", "BoltzTraP2, band interpolation and Boltzmann transport (10 atoms, 4 bands, 703 irreducible k-points): 31 s on 4 vCPUs (AMD EPYC).", "Together these used 11 vCPU-minutes."]}}